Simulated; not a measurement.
{"formula": "Rb3NaCu2P2", "space_group": "Pm", "property": "effective masses", "method": {"name": "r²SCAN+rVV10 without spin–orbit coupling or phonons, as the bare bands' conductivity masses, averaged over each edge's carriers at 300 K", "program": "The DFT code and BoltzTraP2 26.3.1", "known_error": "We have no test on bands as narrow as its holes', whose masses depend strongly on the functional, and whose real carriers often hop as small polarons, while in our tests the electrons' masses of 12 semiconductors were 8% off HSE06's."}, "notes": ["A carrier's mass is the harmonic mean over directions.", "The distance to the next band is the least at one k-point, among the states within 0.1 eV of the edge.", "Coordinates of k are in the reciprocal axes of the conventional cell.", "The remaining notes are on the crystal's structure and ground state.", "The gap in r²SCAN+rVV10 is typically 20 to 30% too narrow, by our tests."], "values": {"electron_mass_mₑ": 0.45, "electron_masses_by_direction_mₑ": {"along b": 0.23, "at 3° from [10−1]": 0.71, "along [101]": 1.1}, "electron_density_of_states_mass_mₑ": 0.53, "effective_density_of_conduction_states_at_300_K_per_cm3": 9.7e+18, "conduction_bottom_at": "Γ", "distance_to_the_next_conduction_band_eV": 0.35, "hole_mass_mₑ": 3.5, "hole_masses_by_direction_mₑ": {"at 4° from the normal to the ab plane": 2.6, "along b": 2.7, "at 4° from a": 9.4}, "hole_density_of_states_mass_mₑ": 6.7, "effective_density_of_valence_states_at_300_K_per_cm3": 4.3e+20, "valence_top_at": "zone-boundary point k = (0.5, 0, −0.5)", "distance_to_the_next_valence_band_eV": 0.13}, "structure": {"cell": {"a": 6.143, "b": 5.591, "c": 6.44, "beta": 105.22}, "sites": [["Rb", "1a", 0, 0, 0], ["Rb", "1a", 0.3583, 0, 0.6818], ["Rb", "1b", 0.0974, 0.5, 0.3683], ["Na", "1b", 0.7094, 0.5, 0.6546], ["Cu", "2c", 0.5647, 0.2406, 0.2073], ["P", "1a", 0.7828, 0, 0.4509], ["P", "1b", 0.3907, 0.5, 0.9592]], "relaxed_in": "r²SCAN+rVV10", "starting_structure": "a calculated one from the Open Quantum Materials Database"}, "ground_state": {"method": "r²SCAN+rVV10", "program": "dft", "energy_above_hull_meV_per_atom": 33, "magnetic_order": "none"}, "run_times": {"this_property": ["r²SCAN+rVV10 single point with band energies, 3 runs (8 atoms, 40 k-points): from 11 s (bands at 1 k-point) to 32 s (bands at 75 k-points) on 4 vCPUs (Intel Xeon), summing to 56 s.", "r²SCAN+rVV10 single point with band energies, 4 runs (8 atoms, 40 k-points): from 14 s (bands at 297 k-points) to 66 s (bands at 320 k-points) on 16 vCPUs (Intel Xeon), summing to 2.0 min.", "BoltzTraP2, band interpolation and Boltzmann transport (8 atoms, 4 bands, 605 irreducible k-points): 31 s on 4 vCPUs (AMD EPYC).", "Together these used 38 vCPU-minutes."]}}